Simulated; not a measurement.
{"formula": "CaAsP", "space_group": "Cc", "property": "electric field gradients and quadrupole couplings", "method": {"name": "r²SCAN", "program": "dft", "known_error": "In our tests on 74 crystals, 83 quadrupole couplings of various elements lay typically 10% from the measured ones, and within 25% four times in five, though small ones can be far off."}, "notes": ["The gradients are for atoms at rest. Vzz is the tensor's principal value of largest size. A coupling is the size of eQVzz/h, for the isotope's tabulated quadrupole moment Q (Stone, IAEA, INDC(NDS)-0833, 2021)."], "values": {"sites": {"Ca": {"Vzz_1e21_V_per_m2": -1.96, "asymmetry": 0.77, "isotope": "43Ca", "quadrupole_coupling_size_MHz": 1.93, "highest_NQR_line_MHz": 0.388}, "As": {"Vzz_1e21_V_per_m2": -28.4, "asymmetry": 0.45, "Vzz_axis": "at 90° to its shortest bond (to P)", "isotope": "75As", "quadrupole_coupling_size_MHz": 214, "highest_NQR_line_MHz": 110}, "P": {"Vzz_1e21_V_per_m2": -11.2, "asymmetry": 0.51}}}, "structure": {"cell": {"a": 5.522, "b": 9.566, "c": 5.722, "beta": 114.78}, "sites": [["Ca", "4a", 0, 0.1322, 0], ["As", "4a", 0.0945, 0.3928, 0.7265], ["P", "4a", 0.4071, 0.1086, 0.7756]], "relaxed_in": "r²SCAN", "starting_structure": "a calculated one from the Alexandria database"}, "ground_state": {"method": "r²SCAN", "program": "dft", "energy_above_hull_meV_per_atom": 69, "magnetic_order": "none"}, "notes_on_the_results": {"notes": ["By Löwdin's projections, As's p orbital along the axis of Vzz holds 1.55 electrons, and the two across it 1.01 each on average. These counts move charge from anions to cations, so they compare only between sites with like neighbours, and to about 0.03 electron. In our tests such counts followed large changes of a gradient, but not always those of about 10%.", "The remaining notes are on the crystal's structure and ground state.", "At its size, the gap in r²SCAN is typically 20 to 40% too narrow, by our tests, and can be under half the real one."]}, "run_times": {"this_property": ["r²SCAN single point with electric field gradients (6 atoms, 294 k-points): 13 s on 4 vCPUs (AMD EPYC).", "r²SCAN single point (6 atoms, 294 k-points): 16 s on 4 vCPUs (AMD EPYC).", "Together these used 1.9 vCPU-minutes."]}}